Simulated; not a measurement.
{"formula": "BaRhPuO6", "space_group": "P-31c", "property": "magnetic ground state among collinear orders", "method": {"name": "r²SCAN", "program": "dft", "known_error": "On compounds of Ce, Yb and the actinides in our tests, it told rightly whether a magnet has a net moment or is an antiferromagnet in 29 of 41, and gave moments to 30 of 43 that have no magnetic order."}, "notes": ["The moments are spins alone, and a site's is that within a sphere whose radius is about 0.4 of its atom's shortest bond.", "The values with spin–orbit coupling rest on a further run, with no atom moved and the spins started along c. All the others leave it out. A small change in an actinide's spin doesn't show that the coupling matters little.", "A partly filled 5f shell has several states in r²SCAN, and a calculation can end in one that is up to 0.1 eV per atom above the lowest, with another gap and another ranking of the magnetic orders.", "The moments on plutonium are the spins alone, without the orbital moment, which opposes the spin and is usually as large or larger. The real moments on plutonium, and their order, may be quite different, or they may vanish.", "r²SCAN puts the filled 5f levels of plutonium too high and the empty ones too low, so the real gap may be much wider than r²SCAN's, as it was by 1.5 to 2 eV in our tests of three dioxides.", "With spin–orbit coupling a gap in r²SCAN is usually too narrow, so it needn't be nearer the real one than the gap without."], "caution": "Some of these results are doubtful; see the notes after them.", "values": {"magnetic_order": "antiferromagnetic", "kind_of_order_is_decided_in_this_method": false, "net_moment_μB_per_formula_unit": 0.0, "site_moments_μB": {"Rh": [0.09, -0.09], "Pu": [1.37, -1.37], "O": [0.08, -0.08]}, "with_spin_orbit": {"sizes_of_spin_moments_μB": {"Pu": 1.21}}, "without_it_on_the_same_k_points": {"sizes_of_spin_moments_μB": {"Pu": 1.37}}, "list_of_orders": [{"order": "the ground state's order (spins opposed in none of the Pu–Pu pairs at 5.24 Å and all at 6.72 Å)", "energy_meV_per_magnetic_atom": -0.2}, {"order": "spins opposed in none of the Pu–Pu pairs at 5.24 Å and half at 6.72 Å", "energy_meV_per_magnetic_atom": -0.1}, {"order": "parallel spins", "energy_meV_per_magnetic_atom": 0}, {"order": "spins opposed in 2/3 of the Pu–Pu pairs at 5.24 Å and 1/3 at 6.72 Å", "energy_meV_per_magnetic_atom": 1.7}]}, "structure": {"cell": {"a": 5.244, "c": 12.004}, "sites": [["Ba", "2b", 0, 0, 0], ["Rh", "2c", "1/3", "2/3", 0.25], ["Pu", "2d", "2/3", "1/3", 0.25], ["O", "12i", 0.0011, 0.3633, 0.1554]], "relaxed_in": "r²SCAN", "starting_structure": "a calculated one from the Alexandria database"}, "ground_state": {"method": "r²SCAN", "program": "dft", "energy_above_hull_meV_per_atom": 99}, "notes_on_the_results": {"notes": ["By their coarse meshes of k-points, the list's energies can be several meV off.", "The magnetic order is undecided, since the lowest states are too close to rank with confidence. One of them has a net moment of 1.0 μB per formula unit, and the values are for another. Spins are parallel out to 5.24 Å, and opposed in all of the Pu–Pu pairs at 6.72 Å and in all at 8.53 Å. The spins form alternating (001) layers, 6.0 Å apart.", "This is the lowest state found from seven collinear starts. The list's distances and energies, per Pu, are from rougher runs with fewer k-points, on the structure relaxed from parallel spins. With the full k-points, and relaxed only where that promised a gain, this state lies 0.2 meV per Pu below parallel spins. Relaxing this order promised next to no gain, so its structure is the one to which the parallel start relaxed. In the rougher runs, an opposed order at +1.7 meV per Pu has a gap in r²SCAN that is 0.09 eV wider than parallel spins'. The list leaves out further states, from +1.8 up."]}}